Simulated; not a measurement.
{"formula": "Ni5Cu2Ga", "space_group": "I4/mmm", "property": "electric field gradients and quadrupole couplings", "method": {"name": "r²SCAN", "program": "our DFT code", "known_error": "In our tests on 74 crystals, none a known magnet or with a U, 83 quadrupole couplings lay typically 10% from the measured ones, but small ones can be far off, and in four salts with nearly degenerate d orbitals Fe's Mössbauer splittings were mostly 1.6 to 3 times too large."}, "notes": ["The gradients are for atoms at rest. Vzz is the tensor's principal value of largest size. A coupling is the size of eQVzz/h, for the isotope's tabulated quadrupole moment Q (Stone, IAEA, INDC(NDS)-0833, 2021). A site's number counts its element's sites in the structure's order.", "The gradients are those of the magnetic state, whose order, uneven filling of the orbitals or slight distortion can give a site a gradient or an asymmetry that the structure's symmetry forbids. Where it makes a site's atoms differ, the largest is given. An NQR line leaves out the hyperfine field of that order, which would split it.", "The remaining notes are on the crystal's structure and ground state.", "r²SCAN can give a metal moments that are too large, or that the real one lacks, and can choose the wrong order."], "caution": "Some of these results are doubtful; see the notes after them.", "structure": {"cell": {"a": 3.582, "c": 13.718}, "sites": [["Ni", "2a", 0, 0, 0], ["Ni", "8g", 0, 0.5, 0.1241], ["Cu", "4e", 0, 0, 0.2495], ["Ga", "2b", 0, 0, 0.5]], "relaxed_in": "r²SCAN", "starting_structure": "a calculated one from the Alexandria database"}, "values": {"sites": {"Ni1": {"Vzz_1e21_V_per_m2": -0.02}, "Ni2": {"Vzz_1e21_V_per_m2": 0.8, "asymmetry": 0.45, "isotope": "61Ni", "quadrupole_coupling_size_MHz": 3.12, "highest_NQR_line_MHz": 1.61}, "Cu": {"Vzz_1e21_V_per_m2": 0.02}, "Ga": {"Vzz_1e21_V_per_m2": -1.2, "asymmetry": 0.0, "isotope": "69Ga", "quadrupole_coupling_size_MHz": 4.96, "highest_NQR_line_MHz": 2.48}}}, "ground_state": {"method": "r²SCAN", "program": "our DFT code", "energy_above_hull_meV_per_atom": 29, "magnetic_order": "ferromagnetic", "kind_of_order_is_decided_in_this_method": false}, "notes_on_the_results": {"notes": ["At Cu, a coarser mesh of k-points changes the gradient by 63%.", "By Löwdin's projections, Cu's d orbitals hold 9.75 electrons, and dxy + dx²−y² − (dxz + dyz)/2 − dz² is +0.01, with z along the axis of Vzz. These counts move charge from anions to cations, so they compare only between sites with like neighbours, and to about 0.03 electron. A positive imbalance makes Vzz more positive, but uneven p orbitals, which aren't counted, often outweigh it.", "The gradient at Ni1 and Ni2 is less sure than the known error says. In our repeats of gradients over 0.3 × 10²¹ V/m² that passed our other checks, our DFT code's and VASP's sizes differed by over a quarter at 17 of 48 sites of Ni and 12 of 44 of Ir, against 4% of all others.", "At Ni1, Ni2 and Ga, a coarser mesh of k-points may change the gradient by up to a quarter, or by 0.04 × 10²¹ V/m² where it is small.", "At Ni1 the asymmetry comes out as 0.00, and 61Ni's coupling and highest NQR line as 0.068 and 0.034 MHz. Only Vzz is given as a value, and it shows only that the gradient is near zero, since in a metal so small a one may be mostly the k-mesh's noise.", "At Cu the asymmetry comes out as 0.00, with Vzz along c, and 63Cu's coupling and highest NQR line as 0.105 and 0.053 MHz. Only Vzz is given as a value, and it shows only that the gradient is near zero, since in a metal so small a one may be mostly the k-mesh's noise.", "The remaining notes are on the crystal's structure and ground state.", "The magnetic order is undecided, since the lowest states are too close to rank with confidence."]}, "run_times": {"this_property": ["Our DFT code, r²SCAN single point with electric field gradients, 2 runs (8 atoms, spin-polarised): 58 s (2,352 k-points) and 1.9 min (4,608 k-points) on 16 vCPUs (AMD EPYC).", "Our DFT code, r²SCAN single point (8 atoms, 1,024 k-points, spin-polarised): 2.2 min on 4 vCPUs (AMD EPYC).", "Together these used 55 vCPU-minutes."]}}